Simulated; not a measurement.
{"formula": "ScZrCu10", "space_group": "Pmmm", "property": "optical response and colour of a metal", "method": {"name": "r²SCAN", "program": "dft", "known_error": "In our tests on 21 metals, its reflectance near 633 nm missed the measured one by 4 percentage points in the median, but by 19 to 28 in copper, TiN and AuAl₂, and in an earlier test by 38 in VN."}, "notes": ["The spectrum is that of independent particles, without local fields or spin–orbit coupling. The free electrons' damping isn't calculated, but taken as 0.1 eV. The transitions between bands are smeared by 0.1 eV, and their lifetimes, which would smooth peaks and dips, are left out.", "A reflectance is a flat surface's at normal incidence, and the colour is that of its mirror reflection in daylight. They and ε are means over polarisations. The film is free-standing and has that mean ε, and the sunlight is AM1.5G. The sphere is far smaller than the wavelength, and a value for a range is a mean over photon energy.", "r²SCAN puts the filled d bands of Cu too high, so any transitions from them begin too low, in a true metal by some tenths of an eV.", "The lowest plasmon is taken as the first energy at which ε₁ rises through zero with an ε₂ under 2, or under 5 if that zero is sharp. The strongest peak of energy loss can lie far higher. Over 8 eV ε₁ often grazes zero, so the plasmon can be many eV wide, and another zero could have counted. Its energy hasn't been tested against measurement."], "values": {"unscreened_plasma_energy_of_free_electrons_eV": 4.47, "least_unscreened_plasma_energy_over_polarisations_eV": 3.65, "polarisation_of_plasmon_and_onset": "along a", "lowest_plasmon_eV": 12.3, "interband_onset_eV": null, "reflectance_percent": {"450 nm": 52, "550 nm": 58, "633 nm": 61, "650 nm": 62}, "permittivity_at_633_nm": {"ε1": -6.7, "ε2": 16}, "interband_ε2": {"0.5 eV": 89, "0.75 eV": 78, "1 eV": 44, "1.25 eV": 26, "1.5 eV": 18, "2 eV": 15, "3 eV": 12, "5 eV": 5.9}, "plasmonic_quality_−ε1/ε2_at_633_nm": 0.43, "colour_CIELAB": {"L*": 81, "a*": 2, "b*": 6, "C*": 6}, "sunlight_absorbed_by_an_opaque_piece_percent": 32, "daylight_through_a_10_nm_film_percent": 29, "width_of_hyperbolic_range_eV": 0.0, "absorption_of_a_small_sphere_in_water_um2_per_um3": {"400 to 700 nm": 20, "700 to 1350 nm": 4.3}, "mean_interband_ε2_from_800_to_2500_nm": 49}, "structure": {"cell": {"a": 4.06, "b": 4.82, "c": 8.366}, "sites": [["Sc", "1a", 0, 0, 0], ["Zr", "1g", 0, 0.5, 0.5], ["Cu", "1d", 0.5, 0, 0.5], ["Cu", "1f", 0.5, 0.5, 0], ["Cu", "2q", 0, 0, 0.3321], ["Cu", "2r", 0, 0.5, 0.1655], ["Cu", "4v", 0.5, 0.2518, 0.2521]], "relaxed_in": "r²SCAN", "starting_structure": "a calculated one from the Alexandria database"}, "ground_state": {"method": "r²SCAN", "program": "dft", "energy_above_hull_meV_per_atom": 55, "magnetic_order": "none"}, "notes_on_the_results": {"notes": ["The free electrons' plasma energy is 4.47 eV (5.7 along a, 3.7 along b and 3.8 along c). The plasmon is given for light polarised along a, where the crystal conducts best. That polarisation's ε₁ first rises through zero at 2.71 eV, but with an ε₂ of 9.2 that is too damped to count as a plasmon. The lowest zero that is sharp, or has little loss, is the plasmon at 12.30 eV.", "For light polarised along a, the ε₂ of the transitions between bands is already over 1 at 0.3 eV, the lowest energy that is looked at, so no onset is given. A clear window, in which it stays under 1 just above the plasmon, is looked for only where the plasmon lies under 5 eV.", "At 633 nm, depending on the polarisation, it reflects 66% along a, 59% along b and 59% along c, a contrast of 8 points by the unrounded values.", "The absorption of a small sphere of it in water has no strong, clear peak between 0.5 and 5 eV, but rises to 90 μm² per μm³ by 5 eV. The sphere's plasmon needs ε₁ near −3.5 and a small ε₂.", "From 2.72 eV to 3.00 eV, ε₁ is negative for one polarisation and positive for another. But to count as hyperbolic it has to be larger in size than ε₂ in both, and no such range is 0.05 eV wide. Within that stretch it comes nearest at 2.92 eV, where ε is 0.76 + 11i along a, −5.5 + 12i along b and −5.6 + 12i along c."]}, "run_times": {"this_property": ["r²SCAN single point with independent-particle optics (12 atoms, 378 k-points, 189-point k-mesh for the optics, 171 bands, k·p interpolation between the k-points): 4.8 min on 4 vCPUs (Intel Xeon)."]}}